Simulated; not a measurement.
{"formula": "NbMn4Fe", "space_group": "F-43m", "property": "orbital make-up of the electronic states", "method": {"name": "r²SCAN, with Löwdin's projections of the states", "program": "our DFT code", "known_error": "In our tests on 61 crystals, our DFT code and VASP agreed within 0.05 eV on a centre and 1 point on a share nine times in ten, but another choice of orbitals often changes a share by 10 to 60% of itself, and typically moves a centre by 0.1 eV, or by 0.3 for an early metal's d and 0.7 for a metal's p."}, "notes": ["Our DFT code projects the states on free atoms' orbitals, made orthogonal by Löwdin's method, and our own script averages over energy, so counts and shares are approximate.", "A shell's centre is the mean energy of the middle 80% of its filled states, over all its element's atoms, and its marks are the means around their 10% and 90% points. Its count includes its share of the bonds, so a formally empty shell has one too.", "Energies are from the Fermi level, and states are counted down to −12 eV, or −17 for Nb 4d. A shell may have gaps between its marks, so its centre is a mean and needn't be a level. Weight in a distant band can pull a mark far out, and the centre too.", "Densities of states are of both spins, and are converged to about 5%, except beside narrow peaks and in dips. Those at the Fermi level are averaged over about 0.1 eV, so beside a steep edge they take in its tail.", "The rest of the states lies in shells that aren't named, such as most elements' outer s, or in no orbital, as between the atoms. Most metals' empty p shells aren't projected on, so their neighbours' counts and shares take in part of that weight.", "The remaining notes are on the crystal's structure and ground state.", "r²SCAN puts the magnetic metals Cr, Fe and Co too low in energy beside many of their compounds, so one that has been made can seem unstable, most of all where that element is among its competing phases.", "r²SCAN can give a metal moments that are too large, or that the real one lacks, and can choose the wrong order."], "caution": "The crystal's structure or ground state is in some doubt; see the notes after the results.", "structure": {"cell": {"a": 6.827}, "sites": [["Nb", "4a", 0, 0, 0], ["Mn", "16e", 0.6233, 0.6233, 0.6233], ["Fe", "4c", 0.25, 0.25, 0.25]], "relaxed_in": "r²SCAN", "starting_structure": "a calculated one from the Alexandria database"}, "values": {"filled_shells": {"Nb 4d": {"electrons_per_atom": 4.5, "centre_eV": -2.23, "lower_mark_eV": -4.6, "upper_mark_eV": -0.7}, "Mn 3d": {"electrons_per_atom": 5.8, "centre_eV": -2.33, "lower_mark_eV": -4.2, "upper_mark_eV": -0.7}, "Fe 3d": {"electrons_per_atom": 6.5, "centre_eV": -3.25, "lower_mark_eV": -4.6, "upper_mark_eV": -0.8}}, "states_at_the_fermi_level_per_eV_per_atom": 0.69, "mean_states_per_eV_per_atom_in_ranges_from_the_fermi_level": {"−1.5 to 0 eV": 1.22, "−0.3 to 0 eV": 0.77, "0 to 0.3 eV": 0.63, "0 to 1.5 eV": 1.03}, "shares_at_the_fermi_level_percent": {"Mn 3d": 52, "Fe 3d": 25, "Nb 4d": 11, "the rest": 12}, "states_at_the_fermi_level_per_eV_per_atom_of_its_element": {"Nb 4d": 0.45, "Mn 3d": 0.53, "Fe 3d": 1.02}}, "ground_state": {"method": "r²SCAN", "program": "our DFT code", "energy_above_hull_meV_per_atom": 161, "magnetic_order": "antiferromagnetic"}, "notes_on_the_results": {"notes": ["Within 1.5 eV of the Fermi level the density of states, per eV and atom and averaged over about 0.1 eV, is highest (1.99) at −1.40 eV. Within 1.5 eV of the Fermi level it is lowest (0.60) at +0.10 eV.", "The remaining notes are on the crystal's structure and ground state.", "In its magnetic order, a distortion strains the crystal by up to 0.6% and shifts atoms by up to 0.04 Å, which is averaged out in the structure that is given."]}, "run_times": {"this_property": ["Our DFT code, r²SCAN single point with density of states (12 atoms, 384 k-points, 1,960-point k-mesh for the density of states, spin-polarised): 39 s on 16 vCPUs (AMD EPYC)."]}}